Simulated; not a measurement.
{"material": "amorphous SiO₂/largely crystalline HfO₂ with an oxide layer of 50% Mg and 50% V, at 3.6×10¹⁴ cations/cm²", "family": "thinner and thicker dipole layers between amorphous silica and largely crystalline hafnia", "design": {"dopant": "V", "codopant": "Mg", "share": 50, "cations": 4}, "added_cations_1e14_per_cm2": {"Mg": 1.81, "V": 1.81}, "method": "Learned potentials made this structure. NEP89 quenched the two films, and PET-MAD relaxed them, and then, with every mass set to 25 u, melted the middle of the stack at 5000 K, held it at 3200 K for 4.5 ps, cooled it to 1400 K in 9 ps and then to 100 K, and relaxed it. r²SCAN at 500 eV (PAW, Γ point, dipole correction) then relaxed it for up to 12 steps, towards 0.12 eV/Å. Atoms tagged 0 stayed where the potentials put them, and those tagged 2 moved as one body. The undoped stacks' and crystalline oxides' values were calculated beforehand in the DFT code, with the same PAW files. A threshold shift is the vacuum step of a blank, which is the same stack with a layer of HfO₂, less this stack's. The blank's layer has as many cations as this one. What HSE06 adds to the blank is taken from a blank with eight. No cell was tested for whether bonds still join the silica to the hafnia.", "check_against_measurements": "At this dose the method failed its check. With La, Al and Y, mean shifts from the blank were 0.165 V off, where predicting no shift gives 0.166, though the three came out in the measured order. From the stack with no layer, which wasn't the check's zero, they were 0.05 V off. The measured values were interpolated or scaled from other doses, and the other elements and quantities are unchecked at this one. Measured with Mg alone, in other stacks: −0.2 V (Ritzenthaler et al., ICICDT 2015) and −0.5 V (Sato et al., VLSI Symposium 2008), both at unknown doses. No measured shift was compared for V.", "limits": "There is no silicon channel, gate metal or fixed charge, and the layer was put at the interface by hand. The potentials have no explicit long-range electrostatics. PET-MAD's energies favour large dipoles more than r²SCAN's do, so it probably exaggerates differences between layers. The slab's free faces can set its gap. The melt's height is fixed by an assumed volume for each oxide, which the added thickness mostly repeats.", "note": "This is one small glass. Its step scatters from glass to glass by 0.6 to 1.2 V, depending on the layer, so only the mean of many is a prediction. A state's shares are as the DFT code divides it among the atoms, and another division would give other shares.", "zero_of_the_shifts": "The blank only adds HfO₂ to HfO₂, which should shift nothing, yet its vacuum step lies 0.21 ± 0.05 V from that of the stack with no layer, for an unknown cause. So the zero of these shifts is unsure by about that much, and those from the blank were mostly more negative than the measured ones. This layer's mean shift is negative from the blank and positive from the stack with no layer, so the calculation doesn't show which way it moves a threshold.", "threshold_shift_of_all_cells_V": {"mean": -0.188, "standard_error": 0.069, "cells": 125, "mean_from_the_stack_with_no_layer": 0.022}, "r2SCAN": {"vacuum_step_hafnia_less_silica_eV": -2.357, "slab_gap_eV": 1.936, "highest_filled_state_shares": {"Si": 0.01, "O": 0.95, "Hf": 0.04, "V": 0.0, "Mg": 0.0}, "lowest_empty_state_shares": {"Si": 0.0, "O": 0.25, "Hf": 0.03, "V": 0.72, "Mg": 0.0}, "threshold_shift_V": -0.05, "largest_force_left_eV_per_angstrom": 0.117, "dopants": {"Mg": {"effective_coordination_number": 5.39, "oxygen_bond_angstrom": 2.087, "share_of_its_oxygens_on_Si": 0.42, "share_of_its_oxygens_on_Hf": 0.83}, "V": {"effective_coordination_number": 3.87, "oxygen_bond_angstrom": 1.722, "share_of_its_oxygens_on_Si": 0.12, "share_of_its_oxygens_on_Hf": 0.88}}, "Si_O_Si_bridges": 43, "oxygens_on_one_Si": 10, "O_O_bonds": 0}, "structure_from_the_learned_potentials": {"cell_angstrom": [10.5, 10.5, 28.0], "elements": "Si O O O O O Si O O O O O Si Si O Si O O O Si O O O Si O Si Si Si O O Si Si O Si Si Si O O O Si Si O Si O O Si O O O O O Si O Si O O O O Si O Si O Si O O O O O O O O O O O O O O O Hf Hf O O O O O Hf Hf Hf Hf O O O O O O O Hf O Hf Hf O Hf O Hf Hf O O O O O Hf O O O O O O Hf O O O Hf O O Hf Hf O Hf O O Hf O Hf Hf O Hf O O O O O O Hf Hf O O O V O O O Mg Mg V O", "tags": "11011111001111111000010010000111011000100000100000101010101000101110011111122212122121211121221121222221222111211212211212111112221221221112221111111111111", "positions_angstrom": [[9.704, 1.467, 12.026], [1.438, 5.533, 15.553], [5.498, 1.942, 7.904], [5.674, 8.328, 12.013], [8.973, 0.117, 12.613], [3.663, 7.74, 10.177], [2.52, 6.732, 9.608], [6.154, 6.713, 13.901], [8.62, 5.064, 6.804], [3.021, 6.167, 8.11], [3.888, 1.053, 12.694], [7.46, 3.948, 10.9], [4.967, 8.605, 10.581], [7.017, 2.946, 12.073], [3.193, 6.358, 13.158], [5.62, 3.716, 14.893], [5.871, 5.944, 11.113], [2.45, 4.68, 5.901], [6.457, 4.384, 8.133], [3.416, 8.642, 6.365], [3.221, 0.674, 7.544], [8.181, 5.886, 9.371], [1.993, 8.897, 7.161], [6.089, 3.212, 7.081], [9.206, 5.321, 15.036], [8.752, 9.887, 7.426], [2.376, 6.126, 6.595], [6.188, 8.374, 7.916], [5.011, 3.895, 6.078], [3.843, 1.896, 10.048], [2.133, 5.377, 12.433], [4.61, 1.11, 11.273], [9.232, 0.253, 6.126], [7.44, 5.544, 10.754], [0.244, 5.149, 14.549], [0.744, 7.982, 7.687], [3.233, 3.182, 7.896], [9.786, 8.64, 7.598], [1.144, 7.55, 9.22], [7.53, 5.58, 7.92], [8.826, 3.444, 6.705], [0.48, 1.343, 7.744], [0.002, 1.269, 6.184], [3.533, 9.895, 5.334], [2.192, 5.654, 10.803], [3.462, 3.5, 6.297], [7.404, 2.807, 6.234], [4.726, 8.61, 7.298], [8.807, 0.345, 8.745], [3.287, 2.171, 5.39], [3.67, 8.979, 18.873], [3.953, 1.818, 8.445], [8.566, 2.572, 12.605], [2.821, 0.724, 5.937], [2.334, 3.773, 12.845], [9.991, 2.781, 5.777], [6.115, 1.771, 11.449], [9.069, 2.975, 8.247], [6.424, 6.93, 12.351], [6.768, 6.92, 7.498], [9.789, 1.638, 8.804], [0.836, 6.633, 6.757], [1.535, 2.612, 13.717], [7.237, 9.408, 7.252], [4.624, 10.158, 10.584], [9.998, 1.731, 10.432], [0.632, 5.696, 13.062], [3.229, 7.18, 5.684], [1.272, 0.677, 5.423], [7.989, 6.541, 11.958], [6.364, 3.653, 13.377], [6.16, 8.432, 9.503], [8.28, 1.514, 15.11], [9.01, 5.465, 18.91], [8.986, 1.87, 19.028], [10.102, 5.383, 22.616], [2.045, 5.388, 22.656], [7.613, 3.64, 20.848], [4.251, 0.488, 14.604], [0.897, 0.133, 22.236], [1.64, 7.52, 17.285], [10.139, 3.632, 20.659], [2.046, 8.882, 22.656], [5.124, 2.231, 15.26], [4.846, 5.394, 22.597], [10.448, 0.291, 18.586], [3.477, 8.887, 21.121], [10.309, 3.635, 18.599], [2.651, 5.454, 17.097], [6.769, 7.114, 16.834], [4.848, 1.894, 22.599], [6.204, 8.803, 18.629], [10.139, 7.134, 20.66], [4.888, 7.139, 20.639], [1.068, 9.001, 19.109], [9.068, 3.535, 17.053], [8.73, 5.39, 21.144], [6.644, 0.078, 16.966], [8.729, 1.89, 21.143], [0.897, 7.135, 22.238], [7.615, 7.142, 20.848], [6.138, 0.142, 22.231], [4.846, 8.892, 22.595], [5.334, 6.944, 18.372], [0.898, 3.634, 22.238], [2.359, 0.134, 20.838], [4.886, 3.638, 20.643], [3.797, 1.793, 19.041], [8.17, 9.245, 15.107], [3.796, 5.479, 18.974], [6.139, 3.641, 22.23], [6.98, 3.954, 15.827], [9.132, 0.133, 17.171], [7.286, 5.392, 22.66], [0.967, 2.06, 18.242], [2.361, 3.638, 20.841], [10.102, 8.891, 22.615], [7.821, 8.876, 17.247], [4.08, 6.919, 16.76], [2.048, 1.884, 22.655], [6.284, 0.171, 13.884], [6.139, 7.142, 22.228], [6.289, 5.104, 18.266], [9.264, 7.21, 16.991], [8.014, 5.481, 16.928], [4.349, 6.998, 14.623], [3.319, 3.595, 17.218], [3.478, 1.887, 21.124], [7.289, 1.894, 22.666], [7.611, 0.144, 20.849], [4.838, 3.565, 18.565], [7.286, 8.893, 22.661], [3.477, 5.389, 21.123], [5.128, 0.183, 18.371], [2.358, 7.137, 20.836], [8.729, 8.893, 21.142], [9.024, 8.817, 18.991], [0.292, 3.464, 14.469], [1.022, 5.265, 18.364], [4.886, 0.14, 20.642], [10.106, 1.884, 22.612], [10.137, 0.131, 20.656], [10.419, 7.128, 18.563], [7.858, 1.755, 17.158], [4.557, 4.897, 15.124], [1.399, 10.335, 17.084], [0.64, 1.658, 12.733], [2.235, 9.034, 17.811], [4.062, 8.976, 14.62], [6.231, 2.111, 18.324], [3.888, 0.223, 16.805], [2.529, 1.747, 16.963], [8.647, 3.407, 14.607], [7.925, 0.073, 14.133], [2.372, 1.748, 14.823]]}, "structure_after_r2SCAN": {"cell_angstrom": [10.5, 10.5, 28.0], "elements": "Si O O O O O Si O O O O O Si Si O Si O O O Si O O O Si O Si Si Si O O Si Si O Si Si Si O O O Si Si O Si O O Si O O O O O Si O Si O O O O Si O Si O Si O O O O O O O O O O O O O O O Hf Hf O O O O O Hf Hf Hf Hf O O O O O O O Hf O Hf Hf O Hf O Hf Hf O O O O O Hf O O O O O O Hf O O O Hf O O Hf Hf O Hf O O Hf O Hf Hf O Hf O O O O O O Hf Hf O O O V O O O Mg Mg V O", "tags": "11011111001111111000010010000111011000100000100000101010101000101110011111122212122121211121221121222221222111211212211212111112221221221112221111111111111", "positions_angstrom": [[9.815, 1.416, 11.968], [1.557, 5.472, 15.401], [5.498, 1.942, 7.904], [5.674, 8.275, 11.991], [9.094, 0.043, 12.503], [3.672, 7.754, 10.165], [2.535, 6.746, 9.581], [6.299, 6.695, 13.844], [8.62, 5.064, 6.804], [3.021, 6.167, 8.11], [4.003, 1.128, 12.629], [7.687, 3.974, 10.87], [4.981, 8.605, 10.562], [7.141, 2.939, 11.965], [3.289, 6.324, 13.046], [5.735, 3.701, 14.755], [5.997, 5.894, 11.091], [2.45, 4.68, 5.901], [6.457, 4.384, 8.133], [3.416, 8.642, 6.365], [3.221, 0.674, 7.544], [8.257, 5.919, 9.319], [1.993, 8.897, 7.161], [6.089, 3.212, 7.081], [9.314, 5.289, 14.879], [8.752, 9.887, 7.426], [2.376, 6.126, 6.595], [6.188, 8.374, 7.916], [5.011, 3.895, 6.078], [3.864, 1.91, 10.042], [2.231, 5.336, 12.333], [4.708, 1.137, 11.204], [9.232, 0.253, 6.126], [7.578, 5.566, 10.72], [0.35, 5.109, 14.407], [0.744, 7.982, 7.687], [3.233, 3.182, 7.896], [9.786, 8.64, 7.598], [1.152, 7.557, 9.223], [7.53, 5.58, 7.92], [8.826, 3.444, 6.705], [0.48, 1.343, 7.744], [0.002, 1.269, 6.184], [3.533, 9.895, 5.334], [2.259, 5.609, 10.719], [3.462, 3.5, 6.297], [7.404, 2.807, 6.234], [4.726, 8.61, 7.298], [8.807, 0.345, 8.745], [3.287, 2.171, 5.39], [3.833, 8.923, 18.673], [3.953, 1.818, 8.445], [8.656, 2.495, 12.543], [2.821, 0.724, 5.937], [2.436, 3.735, 12.744], [9.991, 2.781, 5.777], [6.222, 1.798, 11.304], [9.069, 2.975, 8.247], [6.528, 6.93, 12.289], [6.768, 6.92, 7.498], [9.789, 1.638, 8.804], [0.836, 6.633, 6.757], [1.652, 2.573, 13.618], [7.237, 9.408, 7.252], [4.681, 10.165, 10.568], [10.09, 1.723, 10.399], [0.724, 5.66, 12.928], [3.229, 7.18, 5.684], [1.272, 0.677, 5.423], [8.104, 6.622, 11.88], [6.45, 3.65, 13.24], [6.182, 8.42, 9.503], [8.389, 1.455, 14.954], [9.174, 5.414, 18.708], [9.16, 1.818, 18.828], [10.282, 5.342, 22.406], [2.225, 5.347, 22.445], [7.793, 3.599, 20.637], [4.393, 0.472, 14.482], [1.077, 0.092, 22.026], [1.761, 7.479, 17.064], [10.319, 3.591, 20.448], [2.226, 8.841, 22.445], [5.284, 2.209, 15.152], [5.026, 5.353, 22.387], [10.613, 0.23, 18.373], [3.657, 8.846, 20.911], [10.468, 3.586, 18.385], [2.82, 5.4, 16.9], [6.908, 7.081, 16.671], [5.028, 1.853, 22.389], [6.367, 8.772, 18.456], [10.319, 7.093, 20.449], [5.068, 7.098, 20.428], [1.246, 8.942, 18.924], [9.218, 3.476, 16.847], [8.91, 5.349, 20.933], [6.8, 0.041, 16.796], [8.909, 1.849, 20.933], [1.077, 7.094, 22.028], [7.795, 7.101, 20.638], [6.318, 0.101, 22.02], [5.027, 8.851, 22.385], [5.477, 6.929, 18.185], [1.078, 3.593, 22.028], [2.539, 0.093, 20.627], [5.067, 3.596, 20.432], [3.957, 1.757, 18.843], [8.272, 9.172, 14.933], [3.951, 5.445, 18.777], [6.319, 3.6, 22.02], [7.106, 3.94, 15.666], [9.298, 0.084, 16.967], [7.467, 5.351, 22.45], [1.123, 2.012, 18.047], [2.541, 3.596, 20.63], [10.282, 8.85, 22.405], [7.97, 8.834, 17.066], [4.202, 6.923, 16.593], [2.229, 1.843, 22.445], [6.394, 0.135, 13.708], [6.319, 7.101, 22.017], [6.436, 5.078, 18.093], [9.41, 7.171, 16.799], [8.144, 5.453, 16.748], [4.465, 6.999, 14.474], [3.47, 3.551, 17.05], [3.658, 1.846, 20.913], [7.47, 1.852, 22.455], [7.791, 0.103, 20.639], [5.009, 3.532, 18.36], [7.467, 8.852, 22.451], [3.657, 5.348, 20.913], [5.293, 0.151, 18.186], [2.538, 7.096, 20.626], [8.909, 8.852, 20.931], [9.203, 8.786, 18.788], [0.395, 3.426, 14.343], [1.182, 5.212, 18.167], [5.066, 0.099, 20.432], [10.287, 1.843, 22.401], [10.317, 0.09, 20.446], [10.578, 7.071, 18.35], [8.012, 1.702, 16.99], [4.666, 4.876, 15.004], [1.572, 10.272, 16.889], [0.753, 1.586, 12.674], [2.392, 8.967, 17.613], [4.195, 8.968, 14.502], [6.393, 2.074, 18.155], [4.052, 0.203, 16.638], [2.698, 1.714, 16.815], [8.779, 3.359, 14.489], [8.031, 0.016, 13.986], [2.492, 1.737, 14.732]]}, "run_times": ["melt and quench of 2 cells with the learned potential PET-MAD, 64 runs (155 atoms): 1,816 to 5,618 s each on 4 vCPUs (AMD EPYC, Intel Xeon).", "r²SCAN relaxation, 128 runs (155 atoms): 90 to 798 s each on 16 vCPUs (AMD EPYC, Intel Xeon).", "HSE06 single point, 4 runs (155 atoms): 434 to 780 s each on 16 vCPUs (AMD EPYC)."]}